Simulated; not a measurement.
{"formula": "Tl4Si5O12", "space_group": "C2/c", "property": "surface energy and band edges", "of": {"face": "(1 1 -1)", "termination": "O, with O at 0.40 Å and 2 O at 0.59 Å beneath it as cut"}, "method": {"name": "r²SCAN on a slab, with HSE06 for the band edges that are marked so", "program": "dft", "known_error": "In our tests on ten faces, ionisation energies were on average 0.4 eV off in HSE06 and 0.8 in r²SCAN, and up to 1.1 and 1.7 too low (MgO), and seven faces' affinities 0.3 and 0.4 eV off on average, and up to 0.9 and 1.2; the surface energy is untested."}, "notes": ["The cut parts groups that share a corner in the crystal, and leaves the bridging O on only one of them. Such a face may bond again in a way that wasn't found, and lie much lower.", "The band edges are the crystal's own, and leave out the face's states in the gap.", "The cut breaks 9.2 Tl–O (2.54 to 2.68 Å) and 1.8 Si–O (1.63 Å) bonds per nm², for the two new faces together.", "The slab is bare and stoichiometric. A learned potential (PET-OMat) chose its cut and starting positions, from which r²SCAN relaxed it, with its middle held. A reconstruction may have been missed.", "The remaining notes are on the crystal's structure and ground state.", "The gap in r²SCAN is typically 20 to 30% too narrow, by our tests.", "With spin–orbit coupling a gap in r²SCAN is usually too narrow, so it needn't be nearer the real one than the gap without."], "caution": "Some of these results are doubtful; see the notes after them.", "values": {"surface_energy_J_per_m2": 0.69, "ionisation_energy_eV": 5.76, "electron_affinity_eV": 2.18, "ionisation_energy_hse06_eV": 6.11, "electron_affinity_hse06_eV": 1.97, "gap_at_face_eV": 3.4, "empty_surface_states_below_conduction_bottom_eV": 0.17, "tensile_surface_stress_averaged_over_directions_N_per_m": 0.2, "outer_atoms_move_out_from_slab_middle_A": {"O": -0.33}}, "structure": {"cell": {"a": 9.233, "b": 11.665, "c": 13.212, "beta": 94.71}, "sites": [["Tl", "8f", 0.1018, 0.0297, 0.3771], ["Tl", "8f", 0.1683, 0.202, 0.6307], ["Si", "4e", 0, 0.4899, 0.25], ["Si", "8f", 0.0574, 0.3048, 0.0814], ["Si", "8f", 0.2261, 0.3926, 0.8974], ["O", "8f", 0.0512, 0.4127, 0.1588], ["O", "8f", 0.0936, 0.238, 0.4377], ["O", "8f", 0.1061, 0.3557, 0.9748], ["O", "8f", 0.1352, 0.4304, 0.7911], ["O", "8f", 0.1652, 0.0093, 0.0592], ["O", "8f", 0.1865, 0.2226, 0.1327]], "relaxed_in": "r²SCAN", "starting_structure": "a measured one from the Crystallography Open Database", "slab": {"atoms": 126, "thickness_A": 19.5, "surface_cell": {"a": 7.44, "b": 14.83, "gamma": 99.2}}}, "ground_state": {"method": "r²SCAN", "program": "dft", "energy_above_hull_meV_per_atom": 0, "magnetic_order": "none"}, "notes_on_the_results": {"notes": ["Relaxing moves Tl atoms by up to 3.5 Å, so the values are of a face that has rearranged, and may no longer end as it was cut.", "The surface stress isn't converged with thickness: a thinner slab gives 0.4 N/m.", "The values leave out spin–orbit coupling, which takes the crystal's gap from 3.58 to 3.44 eV, and can move both band edges.", "Another cut of this face gives 0.66 J/m².", "The remaining notes are on the crystal's structure and ground state.", "The ground state's band edges weren't searched for again with spin–orbit coupling, so its gap with that may be too wide."]}, "run_times": {"this_property": ["The learned potential PET-OMat, first guess at the structure, which DFT may not use (42 atoms): 12 s on 4 vCPUs (Intel Xeon).", "The learned potential PET-OMat, screening and relaxations of candidate slabs, 4 runs: from 4.7 min (at most 128 atoms, 1 face) to 29 min (at most 128 atoms, 14 faces) on 16 vCPUs, summing to 51 min.", "r²SCAN relaxation in a fixed cell, 6 runs (cell with vacuum): from 51 s (84 atoms, 6 k-points, 10 steps) to 5.5 min (126 atoms, 4 k-points, 10 steps) on 16 vCPUs, summing to 13 min.", "r²SCAN single point, 11 runs: from 7 s (42 atoms, 24 k-points) to 82 s (126 atoms, 6 k-points, cell with vacuum) on 16 vCPUs, summing to 6.0 min.", "r²SCAN single point with band energies, 2 runs (126 atoms, 6 k-points, bands at 17 k-points, cell with vacuum): 91 s to 2.9 min each on 16 vCPUs.", "r²SCAN single point with band energies, 2 runs (42 atoms, bands at 1 k-point): 23 s (8 k-points) and 25 s (12 k-points) on 4 vCPUs (Intel Xeon).", "HSE06 single point with band energies (42 atoms, 8 k-points, bands at 3 k-points): 50 s on 32 vCPUs (Intel Xeon).", "HSE06 single point, 2 runs (84 atoms, 2 k-points, cell with vacuum): 66 to 76 s each on 16 vCPUs (AMD EPYC).", "Together these used 21 vCPU-hours.", "These runs were for 4 cuts of its faces together."]}}